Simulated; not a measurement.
{"formula": "CaPd4Sn12", "space_group": "Im-3", "property": "optical response and colour of a metal", "method": {"name": "r²SCAN", "program": "dft", "known_error": "In our tests on 21 metals, its reflectance near 633 nm missed the measured one by 4 percentage points in the median, but by 19 to 28 in copper, TiN and AuAl₂, and in an earlier test by 38 in VN."}, "notes": ["The spectrum is that of independent particles, without local fields or spin–orbit coupling. The free electrons' damping isn't calculated, but taken as 0.1 eV. The transitions between bands are smeared by 0.1 eV, and their lifetimes, which would smooth peaks and dips, are left out.", "A reflectance is a flat surface's at normal incidence, and the colour is that of its mirror reflection in daylight. They and ε are means over polarisations. The film is free-standing and has that mean ε, and the sunlight is AM1.5G. The sphere is far smaller than the wavelength, and a value for a range is a mean over photon energy. The dip is the lowest clear local minimum from 390 to 750 nm, and its place is only rough.", "The lowest plasmon is taken as the first energy at which ε₁ rises through zero with an ε₂ under 2, or under 5 if that zero is sharp. The strongest peak of energy loss can lie far higher. Over 8 eV ε₁ often grazes zero, so the plasmon can be many eV wide, and another zero could have counted. Its energy hasn't been tested against measurement.", "The remaining notes are on the crystal's structure and ground state.", "r²SCAN puts grey tin, the reference for Sn, about 0.1 eV per atom too far below white tin, the metal (against the real difference in Mehl et al., arXiv:2010.07168). So a metal's formation energy can be about 0.1 eV too high for each Sn atom, as our fit to measured intermetallics also finds, with a wide scatter. That changes its energy above the hull only where elemental Sn is a competing phase."], "values": {"unscreened_plasma_energy_of_free_electrons_eV": 3.27, "lowest_plasmon_eV": 13.07, "interband_onset_eV": null, "reflectance_percent": {"450 nm": 65, "550 nm": 68, "633 nm": 66, "650 nm": 64}, "permittivity_at_633_nm": {"ε1": -8.9, "ε2": 30}, "dip_in_reflectance": {"wavelength_nm": 670, "reflectance_percent": 63}, "interband_ε2": {"0.5 eV": 135, "0.75 eV": 89, "1 eV": 56, "1.25 eV": 46, "1.5 eV": 30, "2 eV": 29, "3 eV": 13, "5 eV": 4.3}, "plasmonic_quality_−ε1/ε2_at_633_nm": 0.3, "colour_CIELAB": {"L*": 86, "a*": -2, "b*": 2, "C*": 3}, "sunlight_absorbed_by_an_opaque_piece_percent": 30, "daylight_through_a_10_nm_film_percent": 16, "absorption_of_a_small_sphere_in_water_um2_per_um3": {"400 to 700 nm": 13, "700 to 1350 nm": 3.6}, "mean_interband_ε2_from_800_to_2500_nm": 66}, "structure": {"cell": {"a": 9.458}, "sites": [["Ca", "2a", 0, 0, 0], ["Pd", "8c", 0.25, 0.25, 0.25], ["Sn", "24g", 0, 0.1593, 0.3438]], "relaxed_in": "r²SCAN", "starting_structure": "a calculated one from the Alexandria database"}, "ground_state": {"method": "r²SCAN", "program": "dft", "energy_above_hull_meV_per_atom": 55, "magnetic_order": "none"}, "notes_on_the_results": {"notes": ["With the transitions between bands, the lowest plasmon lies at 13.07 eV, where the mean ε₁ rises through zero and ε₂, with the free electrons' part, is 0.74.", "The mean ε₂ of the transitions between bands is already over 1 at 0.3 eV, the lowest energy that is looked at, so no onset is given. A clear window, in which it stays under 1 just above the plasmon, is looked for only where the plasmon lies under 5 eV.", "The absorption of a small sphere of it in water has no strong, clear peak between 0.5 and 5 eV, but rises to 114 μm² per μm³ by 5 eV. The sphere's plasmon needs ε₁ near −3.5 and a small ε₂."]}, "run_times": {"this_property": ["r²SCAN single point with independent-particle optics (17 atoms, 6×6×6 k-mesh, 270 bands, k·p interpolation between the k-points): 3.8 min on 4 vCPUs (Intel Xeon)."]}}